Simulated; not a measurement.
{"formula": "Ba3In2O4S2", "space_group": "I4/mmm", "property": "band gap", "method": {"name": "HSE06, without phonons or spin–orbit coupling, but for the values that name the coupling", "program": "dft", "known_error": "In our tests on 150 semiconductors to which it gave 1 to 4 eV, HSE06 missed the measured gap by 0.3 eV on average, and was up to about 1 eV too narrow in ionic ones."}, "notes": ["In our tests on 16 gaps under 4 eV, HSE06 with the coupling was 0.2 eV narrower than measured on average, and it can be 1 eV narrower in an ionic crystal."], "structure": {"cell": {"a": 4.322, "c": 23.701}, "sites": [["Ba", "2a", 0, 0, 0], ["Ba", "4e", 0, 0, 0.1665], ["In", "4e", 0, 0, 0.4091], ["O", "8g", 0, 0.5, 0.0753], ["S", "4e", 0, 0, 0.3045]], "relaxed_in": "r²SCAN", "starting_structure": "a calculated one from the Alexandria database"}, "values": {"band_gap_eV": 1.29, "gap_type": "direct", "valence_top_at": "Γ", "conduction_bottom_at": "Γ", "least_direct_gap_eV": 1.29, "band_gap_with_spin_orbit_eV": 1.23}, "ground_state": {"method": "r²SCAN", "program": "dft", "energy_above_hull_meV_per_atom": 83, "band_gap_eV": 0.72, "magnetic_order": "none"}, "notes_on_the_results": {"notes": ["The gap with spin–orbit coupling is HSE06's, less the 0.06 eV that the coupling takes from the gap in r²SCAN on this structure."]}, "run_times": {"this_property": ["HSE06 single point with band energies (11 atoms, 147 k-points, bands at 3 k-points): 26 s on 16 vCPUs (AMD EPYC).", "r²SCAN+SOC single point with band energies (11 atoms, 100 k-points, with a search for the band edges over many further k-points): 12 s on 16 vCPUs (AMD EPYC).", "Together these used 10 vCPU-minutes.", "Of these, the runs added for a study of the band edges with spin–orbit coupling (methods run: r²SCAN+SOC) used 3.2 vCPU-minutes.", "A calculation may also rest on runs that weren't added for it."]}}